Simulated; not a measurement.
{"formula": "Cs2SrCo3F12", "space_group": "C2/m", "property": "a calculation that gave no result", "of": {"calculation": "magnetocrystalline anisotropy", "settings": {"functional": "r2SCAN", "self-consistent": false}}, "method": {"name": "magnetocrystalline anisotropy, for the crystal as relaxed in r²SCAN+U (U = 2.3 eV on Co)", "program": "dft"}, "notes": ["The remaining notes are on the crystal's structure and ground state.", "In our tests on five chlorides and bromides, the gap in r²SCAN with a U was up to 1.5 eV too narrow. We have tested no fluoride, whose gap may be several eV too narrow.", "r²SCAN+U can choose the wrong magnetic order, or give one to a crystal that really has none.", "With a U, an order of the d orbitals can distort a crystal far more than it really does."], "caution": "The crystal's structure or ground state is in some doubt; see the notes after the results.", "structure": {"cell": {"a": 12.493, "b": 7.421, "c": 7.645, "beta": 124.88}, "sites": [["Cs", "4i", 0.3931, 0, 0.6238], ["Sr", "2a", 0, 0, 0], ["Co", "2c", 0, 0, 0.5], ["Co", "4e", 0.25, 0.25, 0], ["F", "4i", 0.1012, 0, 0.3708], ["F", "4i", 0.2397, 0, 0.0759], ["F", "8j", 0.1149, 0.207, 0.7015], ["F", "8j", 0.1198, 0.2929, 0.0399]], "relaxed_in": "r²SCAN+U (U = 2.3 eV on Co)", "starting_structure": "a calculated one from the Alexandria database"}, "ground_state": {"method": "r²SCAN+U", "program": "dft", "energy_above_hull_meV_per_atom": 14, "magnetic_order": "ferrimagnetic", "kind_of_order_is_decided_in_this_method": false}, "notes_on_the_results": {"notes": ["The anisotropy is not settled, since the spins' response to spin–orbit coupling comes out unstable. An unstable response may be the method's fault, or the calculated collinear order may be no minimum.", "The remaining notes are on the crystal's structure and ground state.", "The crystal's relaxation moved far from the starting structure.", "The crystal's relaxation began in space group R-3m with 18 atoms in the primitive cell, and didn't keep that symmetry.", "The magnetic order is undecided, since the lowest states are too close to rank with confidence."]}, "run_times": {"this_calculation": ["r²SCAN single point with force-theorem magnetic anisotropy, stopped by an error, 3 runs (18 atoms, 60 k-points, spin-polarised): 2.7 to 6.4 min each on 16 vCPUs, summing to 13 min."]}}